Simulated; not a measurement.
{"formula": "La2AgAu3Ge4", "space_group": "P-4m2", "property": "plasma frequency and Fermi velocity", "method": {"name": "r²SCAN", "program": "The DFT code and BoltzTraP2 26.3.1", "known_error": "In our tests on 28 metals, its plasma frequencies missed the measured ones by 13% in the median and were mostly too high, most of all in the magnets Fe and FeSn, at 1.7 and 2.6 times the measured."}, "notes": ["BoltzTraP2 interpolated the bands from 654 irreducible k-points. The sums over the Fermi surface are at 300 K, without spin–orbit coupling. The plasma frequency is Drude's, unscreened. All electrons are taken to have one mean free path λ, which isn't calculated. Correlations that make electrons heavier are left out."], "structure": {"cell": {"a": 4.479, "c": 10.512}, "sites": [["La", "2g", 0, 0.5, 0.2511], ["Ag", "1a", 0, 0, 0], ["Au", "1b", 0.5, 0.5, 0], ["Au", "2g", 0, 0.5, 0.6266], ["Ge", "1c", 0.5, 0.5, 0.5], ["Ge", "1d", 0, 0, 0.5], ["Ge", "2g", 0, 0.5, 0.8658]], "relaxed_in": "r²SCAN", "starting_structure": "a calculated one from the Alexandria database"}, "values": {"plasma_frequency_eV": 4.0, "rms_fermi_velocity_1e5_m_per_s": 6.7, "resistivity_times_mean_free_path_1e-16_ohm_m2": 22.1, "lowest_plasma_frequency_eV": 3.15, "highest_plasma_frequency_eV": 4.37, "resistivity_times_mean_free_path_along_best_axis_1e-16_ohm_m2": 18.5, "resistivity_times_mean_free_path_along_worst_axis_1e-16_ohm_m2": 35.9}, "ground_state": {"method": "r²SCAN", "program": "dft", "energy_above_hull_meV_per_atom": 10, "magnetic_order": "none"}, "notes_on_the_results": {"notes": ["The plasma frequency is 4.37 eV in the ab plane and 3.15 along c, with a root mean square of 4.00. On their own k-mesh, these sums have 0.29 states per eV and atom at the Fermi level.", "The resistivity times λ is 18.5 × 10⁻¹⁶ Ω m² in the ab plane and 35.9 along c, with a harmonic mean of 22.1."]}, "run_times": {"this_property": ["r²SCAN single point with band energies (10 atoms, 216 k-points, bands at 50 k-points): 37 s on 4 vCPUs (AMD EPYC).", "r²SCAN single point with band energies, 6 runs (10 atoms, 216 k-points): from 15 s (bands at 105 k-points) to 41 s (bands at 320 k-points) on 16 vCPUs (AMD EPYC), summing to 3.0 min.", "BoltzTraP2, band interpolation and Boltzmann transport, 4 runs (10 atoms, 4 bands): from 5 s (50 irreducible k-points) to 9 s (654 irreducible k-points) on 4 vCPUs (AMD EPYC), summing to 24 s.", "Together these used 53 vCPU-minutes."]}}